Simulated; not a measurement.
{"formula": "V3Fe4Zn", "space_group": "R-3m", "property": "magnetic moments under pressure", "method": {"name": "r²SCAN, from cells of slightly less and more volume with the shape and atoms relaxed, at 0 K", "program": "dft", "known_error": "In our tests of r²SCAN on three strongly magnetic metals, the net moment's fall with pressure was within 12% of the measured one in two of them, but three times too small in YFe₂, and in 29 crystals whose d ln m/d ln V was 1 or more, another meta-GGA found no magnetic order in half, and typically differed by a factor of two in the rest."}, "notes": ["r²SCAN can give V, Cr or Mn moments that are too large, or that the real metal lacks, and may then make it far too soft. In one test, on ten metals in which a third or more of the atoms were of those elements and had at least 1 μB, three bulk moduli were 24 to 43% below the measured ones, and the rest within 18%.", "The remaining notes are on the crystal's structure and ground state.", "r²SCAN puts the magnetic metals Cr, Fe and Co too low in energy beside many of their compounds, so one that has been made can seem unstable, most of all where that element is among its competing phases.", "r²SCAN can give a metal moments that are too large, or that the real one lacks, and can choose the wrong order."], "structure": {"cell": {"a": 4.138, "c": 20.405}, "sites": [["V", "3a", 0, 0, 0], ["V", "6c", 0, 0, 0.2459], ["Fe", "6c", 0, 0, 0.1208], ["Fe", "6c", 0, 0, 0.3728], ["Zn", "3b", 0, 0, 0.5]], "relaxed_in": "r²SCAN", "starting_structure": "a calculated one from the Alexandria database"}, "values": {"log_moment_slope_with_log_volume": 1.76, "hydrostatic_bulk_modulus_GPa": 128}, "ground_state": {"method": "r²SCAN", "program": "dft", "energy_above_hull_meV_per_atom": 85, "magnetic_order": "ferrimagnetic"}, "notes_on_the_results": {"notes": ["With 2% less and more volume (steps of 0.02 in ln V), and the shape and atoms relaxed, in the same magnetic order, the pressure changes by +2.67 and −2.47 GPa, which is a bulk modulus of 128 GPa. Each 1% of volume changes a by 0.33% and c by 0.34%.", "The integral of the spin density's size, which is 1.95 μB per atom, changes by −3.63% when squeezed and by +3.40% when stretched, so d ln m/d ln V is 1.76. The net moment changes by −0.147 and +0.130 μB per formula unit."]}, "run_times": {"this_property": ["r²SCAN relaxation in a fixed cell, 5 runs (8 atoms, 864 k-points, spin-polarised): from 15 s (3 steps) to 20 s (2 steps) on 16 vCPUs (AMD EPYC), summing to 85 s."]}}